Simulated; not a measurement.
{"formula": "Ca6Pd2Bi", "space_group": "Immm", "property": "barrier to an atom's migration", "of": {"atom": "Ca", "mechanism": "vacancy", "path": "the easiest"}, "method": {"name": "r²SCAN in a supercell, on paths from nudged elastic bands in the learned potential PET-MAD", "program": "The DFT code, with UPET 0.3.1 and ASE 3.30 for the paths", "known_error": "For vacancies in eight pure metals in our tests, plain r²SCAN missed measured barriers by 0.12 eV on average."}, "notes": ["The barrier is the least energy, above the lowest form of one isolated vacancy, at which the hops that were found join into an endless path. The energy to make the vacancy, its binding to other defects, and zero-point motion are left out.", "The supercell has 72 atoms and repeats every 14.1 Å, with the crystal's lattice held. The vacancy is neutral, since the crystal is a metal.", "The potential's own figures come from structures that the learned potential PET-MAD relaxed and DFT didn't. The potential was trained on r²SCAN.", "The limiting hop is that of DFT's path, and needn't be the one that sets the potential's own barrier.", "An element's sites are numbered in the order in which the structure lists them.", "The search follows a limited number of forms and hops, and can miss a lower path.", "Fixed settings of the search for hops, unless a run says otherwise: BFGS relaxes the defect's forms to 0.015 eV/Å or for 150 steps, whichever comes first. Each hop is first relaxed halfway along, in up to 5 of the roomiest ways past the atoms in between. Only hops that may bear on a barrier, and a few more, get a band, by one of those ways. Another way gets one only if its middle lies below that band's top, so a lower way can be missed. A band starts with 5 to 9 images between its ends, and has springs of 1 eV/Å² and the improved tangent. FIRE moves it to 0.3 eV/Å or for 25 steps, and then, with its top image climbing and looser limits for the others, to 0.04 eV/Å or for 80 steps. A band that passes a resting place is split there. A top image that hasn't settled is then moved on its own, by BFGS. A hop is given up if its ends relax to other places, if over 0.12 eV/Å is left on its top image, or if an atom jumps over 2.2 Å between images. In a larger cell BFGS relaxes each form and saddle to 0.01 eV/Å or for 110 steps, with a saddle kept from moving along its unstable mode, or along its band if none is found. It counts as lost there if its fastest atom's distance to one of its 4 nearest neighbours changes by over 0.3 Å. Any band still running 120 minutes into the search is stopped, and so is any relaxation at 180 minutes.", "Fixed settings of the denser bands in PET-MAD: up to 12 hops that still have no saddle, and may decide the easiest path or the barrier that was asked for, get such bands from two starts, and keep the lower. Those have 7 to 35 images between their ends, whatever number the run has set, and springs of 5 eV/Å². FIRE moves them whole for up to 250 steps, and only then do their top images climb, by BFGS. They are given up 220 minutes into the search, and in this potential the search's other two limits on time are 180 minutes longer than usual.", "Fixed settings of DFT's correction of a hop: it takes up to 10 quasi-Newton steps, which start from the potential's force constants and move no atom over 0.2 Å. They end once the next is predicted to change the energy by under 0.02 eV, or 0.06 after the last that is allowed, and that change is added. A saddle whose first forces reach 0.15 eV/Å (rms) is also tested by a step off it, if any step is left.", "The values leave out spin–orbit coupling."], "caution": "Some of these results are doubtful; see the notes after them.", "values": {"barrier_eV": 0.68, "path_crosses_the_crystal": "in all three directions", "hops_calculated_in_DFT": [{"between": "Ca1 and Ca2", "length_Å": 3.59, "saddle_above_the_lowest_form_eV": 0.6}, {"between": "Ca2 and Ca2", "length_Å": 3.61, "direction": "along c", "saddle_above_the_lowest_form_eV": 0.64}, {"between": "Ca1 and Ca3", "length_Å": 3.7, "saddle_above_the_lowest_form_eV": 0.68}], "neighbours_of_the_moving_atom": {"at_the_limiting_saddle": "1 Pd at 2.88 Å, 1 Bi at 3.36 Å and 5 Ca at 3.53 to 4.12 Å", "nearest_other_atom_there": "Pd at 3.77 Å", "nearest_Pd_there_had_they_not_moved": "2.59 Å", "nearest_Pd_when_it_is_on_its_lattice_site": "3 at 3.07 to 3.31 Å"}, "by_the_learned_potential_alone": {"barrier_without_size_correction_eV": 0.63, "energies_along_the_limiting_hop_without_size_correction_eV": [0.0, 0.16, 0.45, 0.6, 0.53, 0.43, 0.36], "limiting_hop_bows_by_Å": 0.1}}, "structure": {"cell": {"a": 9.684, "b": 10.24, "c": 10.776}, "sites": [["Ca", "8l", 0, 0.2914, 0.2351], ["Ca", "8m", 0.1911, 0, 0.1676], ["Ca", "8n", 0.288, 0.3212, 0], ["Pd", "4g", 0, 0.1479, 0], ["Pd", "4i", 0, 0, 0.3731], ["Bi", "2b", 0, 0.5, 0.5], ["Bi", "2d", 0.5, 0, 0.5]], "relaxed_in": "r²SCAN", "starting_structure": "a calculated one from the Alexandria database"}, "ground_state": {"method": "r²SCAN", "program": "dft", "energy_above_hull_meV_per_atom": 59, "magnetic_order": "none"}, "notes_on_the_results": {"notes": ["As the potential relaxes it in this supercell, without DFT, the vacancy is lowest at Ca1. It is 0.36 eV higher at Ca2 and 0.36 eV higher at Ca3.", "For the vacancy, DFT's energy is that of a structure which the potential relaxed and DFT didn't, since DFT's forces on it were already small. Only hops between Ca's own sites were tried, though in an alloy a path through another element's may be lower.", "The barrier isn't corrected for the strain between the defect and its periodic copies, which is often worth 0.1 eV. The potential's correction, from a cell of 288 atoms (20.5 Å), wasn't applied, since not every form and saddle could be followed into that cell.", "On the potential's vacancy and saddle, r²SCAN found forces of 0.04 eV/Å (rms). Relaxing the saddle in r²SCAN moved atoms by up to 0.08 Å. That took 1 step for the saddle.", "Of 15 candidate hops, the potential has a finished band for 8. With no correction for the cell's size, it has the limiting hop's top at 0.60 eV. The lowest hops that this calculation left to the potential are one from Ca1 to Ca3, of 3.78 Å, with its top at 0.66 eV; one from Ca1 to Ca2, of 3.82 Å, at 0.76 eV; one from Ca3 to Ca3, of 3.66 Å along b, at 0.76 eV. Those with no finished band include one from Ca2 to Ca3, of 3.87 Å, whose roughly relaxed middle lies at 1.34 eV.", "Joining hops into one network in all three directions takes 0.68 eV, by a calculation that rests partly on structures which only the potential relaxed.", "In the supercell the potential has 0.63 eV for the saddle that limits its own easiest path, and on the same structures, with no atom moved, a second potential, PET-OMat, has 0.63 eV."]}, "run_times": {"this_property": ["The learned potential PET-MAD, relaxations and nudged elastic bands for a vacancy's hops, then single points of the smaller cell in PET-OMat (71 atoms, at least 8 paths, minima and saddles relaxed again with 287 atoms): 6.6 min on 16 vCPUs (Intel Xeon).", "The learned potential PET-MAD, finite-difference Hessian to precondition DFT's steps, 4 runs (71 atoms): 58 to 68 s each on 4 vCPUs (AMD EPYC), summing to 4.2 min.", "r²SCAN single point, 7 runs (71 atoms, 3×3×3 k-mesh): 96 s to 5.2 min each on 16 vCPUs, summing to 18 min.", "Together these used 6.9 vCPU-hours."]}}